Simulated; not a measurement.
{"property": "adsorption energy", "adsorbate": "H2S", "adsorbate_name": "hydrogen sulfide", "adsorbate_formula": "H2S", "surface": "bare α-Al₂O₃(1-102)", "series": ["Adsorption of the hydrides of Si, P, S and Cl on bare α-Al₂O₃(1-102), changing the element", "Adsorption of H2S on bare Al₂O₃, changing its form and face", "Adsorption of H2S on α-Al₂O₃(1-102), changing how the surface is ended"], "definition": "The energy of the slab with one adsorbate, less those of the relaxed clean slab and the free adsorbate, so that a negative one means binding. It has no zero-point, thermal or spin–orbit term.", "method": "Plane-wave PAW DFT, with a dipole correction and Gaussian smearing of 0.01 eV, extrapolated to none. r²SCAN+rVV10 relaxed the slabs at a cutoff of 570 eV with the Γ point. rev-vdW-DF2, RPBE-D3, HSE06-D3 and ωB97M-V are self-consistent single points on those structures, at 510 eV (570 for ωB97M-V). D3 is the dftd3 library's, with zero damping for RPBE and Becke–Johnson damping for HSE06. The free adsorbate is in a box, at Γ. The DFT code's cutoffs are the middle of a smooth edge, and its single points have its search for lower electronic states. The slab's runs have no spin, and that with the adsorbate was tested for a magnetic state.", "slab": "The slab was cut from the bulk crystal, with 3 layers of five planes, of which the lowest is held. Its back is bare and relaxed. Its cell has 90 O and 60 Al, and one adsorbate on one side, which is 0.82 per nm².", "search": "The learned potential PET-MAD with D3 proposed poses from 80 starts and 24 further moves, and a second search proposed other sites for a product. DFT took a few steps in 11 trials, and went on to relax 6. The search was for the whole molecule, and didn't look for its reactions, whose products may lie much lower. Starts were put in contact, so a barrier may lie between the gas and a structure here.", "known_errors": "Against 25 measured energies of small molecules on bare MgO, TiO₂ and ZnO, r²SCAN+rVV10 passed our check. It missed them by 0.12 eV on average (20% of their mean), always binding too strongly, and changes between like cases by 0.08 eV (23%). The other methods' errors in the energies were 9% in rev-vdW-DF2, 17% in RPBE-D3, 24% in HSE06-D3 and 19% in ωB97M-V. None of those adsorbates had S, so this case counts as unchecked. In 76 adsorptions of molecules on silicon and, less often, its oxide and nitride, mostly weak ones, the mean differences from our values corrected to CCSD(T) were 8% (0.05 eV) for r²SCAN+rVV10, 10% for rev-vdW-DF2, 12% for ωB97M-V, 15% for RPBE-D3 and 17% for HSE06-D3. In 70 random cases, two searches that were at least as thorough as this one differed by over 0.05 eV in five (by up to 1.2 eV, or about 50%), and in a sixth only one of them found a minimum with the molecule whole. So a lower structure is missed in a few per cent or more. In 25 cases, 1.3 to 2 times the area moved the energy by 0.02 eV on average (1%), and 0.19 at most. In 27 cases on nine crystalline faces, a slab half as thick again moved it by 0.01 eV on average (1%) and 0.08 at most, but on rutile TiO₂(110) the thickness moved it by up to 0.3 eV (12%).", "adsorption_energy_eV": {"r²SCAN+rVV10": -0.83, "rev-vdW-DF2": -0.76, "RPBE-D3": -0.75, "HSE06-D3": -0.89, "ωB97M-V": -0.81}, "agreement": "The 5 functionals agree on the sign. They span 0.14 eV, or 17% of r²SCAN+rVV10's value.", "lower_product_from_another_start": {"about": "So in r²SCAN+rVV10 the whole adsorbate is at best metastable. The barrier to this wasn't calculated and may be high, and other products may lie lower.", "binding": "It is split into SH (bonded to the surface's Al) and H (bonded to the surface's O). Within the adsorbate 1 S–H bond opened.", "energy_from_the_same_zero_eV": {"r²SCAN+rVV10": -1.4, "rev-vdW-DF2": -1.28, "RPBE-D3": -1.34, "HSE06-D3": -1.49, "ωB97M-V": -1.35}}, "log10_of_the_desorption_rate_per_s": {"about": "Only an estimate, which takes the binding energy for the barrier. Its prefactor of 1e15 per second is assumed, and could be off by two or three powers of ten. Each 0.1 eV of error in the energy is about another, and r²SCAN+rVV10 mostly binds too strongly, so the true rate is probably higher, and may lie outside the range. A reaction may come first.", "150 °C": {"r²SCAN+rVV10": 5, "range_over_the_functionals": [4, 6]}, "300 °C": {"r²SCAN+rVV10": 8, "range_over_the_functionals": [7, 8]}}, "in_r²SCAN+rVV10": {"geometry": {"about": "A bond here is a distance within 0.4 Å of the sum of two covalent radii, or 0.3 Å with H.", "binding": "Its S is bonded to 1 Al of the surface.", "bonds_to_the_surface": {"adsorbate S (which had bonds to 2 H) to surface Al (which had bonds to 5 O)": {"ang": [2.49], "bond_index_ICOBI": [0.42]}}, "height_of_its_lowest_S_over_the_outermost_O_ang": 2.01, "its_most_changed_bonds_free_and_adsorbed_ang": {"S–H": [[1.341, 1.346], [1.341, 1.344]]}, "angles_free_and_adsorbed_deg": {"at its bonded S": [[91.9], [92.2]]}, "largest_move_in_the_slab_but_for_H_ang": {"Al": 0.12}, "shortest_distance_to_its_periodic_images_ang": 9.01}, "parts_of_the_energy_eV": {"straining_the_slab": 0.13, "straining_the_adsorbate": 0.0, "joining_the_two_in_those_shapes": -0.96}, "rVV10's_term_within_the_whole_eV": -0.17, "bader_charges_e": {"net_on_the_adsorbate's_atoms": 0.02, "at_its_closest_bonds_before_and_after": {"adsorbate S (which had bonds to 2 H)": [0.06, -0.01], "surface Al (which had bonds to 5 O)": [2.58, 2.58]}}, "dipole_of_the_free_adsorbate_debye": 1.01, "shift_of_the_vacuum_level_on_adsorption_eV": -0.5, "vibrations": {"about": "Harmonic and unscaled. The slab is fixed but for atoms bonded to the adsorbate (unless 6.5 or more times as heavy as their partner), so some modes are partly the slab's. The zero-point change is with all of it fixed. The adsorbed list has only modes with over 12% of their kinetic energy on the adsorbate, so it may lack the Al–S stretching against the surface, in which mostly the slab's lighter atom moves. Modes against the surface are rough, and those under 100 cm⁻¹ aren't listed.", "free_per_cm": [2717, 2702, 1202], "adsorbed_per_cm": [2687, 2669, 1192, 544, 514, 444, 425, 176, 160], "change_of_zero_point_energy_on_adsorption_eV": 0.08}, "structure": {"about": "In Å, from the slab's nearest atom, with z along the outward normal.", "cell_ang": [[10.798, 0.0, 0.0], [0.674, 11.272, 0.0], [0.0, 0.0, 26.0]], "adsorbate": ["S 0.87 -0.39 2.30", "H -0.21 0.18 2.87", "H 1.60 0.73 2.47"], "nearest_atoms_of_the_slab": ["Al 0.00 0.00 0.00", "O -0.92 1.51 0.29", "O 3.28 -0.75 0.30", "O 1.62 0.81 -0.65", "O -1.39 -1.17 0.30", "O 0.85 -1.72 -0.64", "Al 3.52 1.01 -0.14", "O 1.06 3.34 0.30", "Al 1.09 -3.51 -0.12", "Al 2.32 -0.86 -1.40"]}}, "orbital_levels_from_the_vacuum_eV": {"about": "A thin slab's edges differ from a thick crystal's, and may be those of either face. An empty level within 1.2 eV of the vacuum is left out.", "r²SCAN+rVV10": {"clean_slab_over_the_whole_zone": {"highest_filled": -6.55, "lowest_empty": -1.76}, "free_adsorbate": {"highest_filled": -6.54}, "with_the_adsorbate_on_the_mesh": {"highest_filled": -6.07, "lowest_empty": -1.46, "shares_of_those_on_the_adsorbate": [0.0, 0.28]}}, "HSE06": {"clean_slab_over_the_whole_zone": {"highest_filled": -7.35, "lowest_empty": -1.57}, "free_adsorbate": {"highest_filled": -7.17}, "with_the_adsorbate_on_the_mesh": {"highest_filled": -6.86, "lowest_empty": -1.29, "shares_of_those_on_the_adsorbate": [0.0, 0.31]}}}, "runs_below": "They are those on the slab with its adsorbate, and any that ran out of memory. The references' had like inputs, and are left out with their warnings. The first steps were stopped after six on purpose, which the DFT code can call a failure.", "run_times": ["search for poses with the learned potential PET-MAD-S 1.6.0 and D3 (153 atoms): 1,057 s on 16 vCPUs (AMD EPYC).", "r²SCAN+rVV10 first steps from several poses in the DFT code, 4 runs (153 atoms): 39 to 346 s each on 8 vCPUs (AMD EPYC, Intel Xeon).", "r²SCAN+rVV10 relaxation, 5 runs (153 atoms): 54 to 161 s each on 8 vCPUs (AMD EPYC, Intel Xeon).", "relaxations with a learned potential, and not DFT (153 atoms): 21 s on one shared H100.", "r²SCAN+rVV10 forces at displaced structures, for vibrations, in the DFT code (153 atoms): 597 s on 8 vCPUs (AMD EPYC).", "r²SCAN+rVV10 single point, 3 runs (153 atoms): 103 to 183 s each on 8 vCPUs (AMD EPYC).", "rev-vdW-DF2 and RPBE single points, 2 runs (153 atoms): 39 to 41 s each on 8 vCPUs (AMD EPYC).", "HSE06 single point, 2 runs (153 atoms): 18 to 23 s each on one H200.", "ωB97M-V single point, 2 runs (153 atoms): 17 to 21 s each on one H200."]}